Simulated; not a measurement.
{"formula": "Pd2Ag8Au", "space_group": "C2/m", "property": "plasma frequency and Fermi velocity", "method": {"name": "r²SCAN", "program": "The DFT code and BoltzTraP2 26.3.1", "known_error": "In our tests on 28 metals, its plasma frequencies missed the measured ones by 13% in the median and were mostly too high, most of all in the magnets Fe and FeSn, at 1.7 and 2.6 times the measured."}, "notes": ["BoltzTraP2 interpolated the bands from 7192 irreducible k-points. The sums over the Fermi surface are at 300 K, without spin–orbit coupling. The plasma frequency is Drude's, unscreened. All electrons are taken to have one mean free path λ, which isn't calculated. Correlations that make electrons heavier are left out."], "values": {"plasma_frequency_eV": 6.68, "rms_fermi_velocity_1e5_m_per_s": 10.2, "resistivity_times_mean_free_path_1e-16_ohm_m2": 11.7, "lowest_plasma_frequency_eV": 6.58, "highest_plasma_frequency_eV": 6.84, "resistivity_times_mean_free_path_along_best_axis_1e-16_ohm_m2": 11.6, "resistivity_times_mean_free_path_along_worst_axis_1e-16_ohm_m2": 11.8}, "structure": {"cell": {"a": 14.638, "b": 4.083, "c": 6.408, "beta": 105.15}, "sites": [["Pd", "4i", 0.2727, 0, 0.364], ["Ag", "4i", 0.094, 0, 0.458], ["Ag", "4i", 0.1829, 0, 0.9102], ["Ag", "4i", 0.3609, 0, 0.8112], ["Ag", "4i", 0.4535, 0, 0.2728], ["Au", "2a", 0, 0, 0]], "relaxed_in": "r²SCAN", "starting_structure": "a calculated one from the Alexandria database"}, "ground_state": {"method": "r²SCAN", "program": "dft", "energy_above_hull_meV_per_atom": 11, "magnetic_order": "none"}, "notes_on_the_results": {"notes": ["The plasma frequency is 6.84 eV at 19° from [101], 6.62 at 25° from [10−1] and 6.58 along b, with a root mean square of 6.68. On their own k-mesh, these sums have 0.27 states per eV and atom at the Fermi level.", "The resistivity times λ is 11.6 × 10⁻¹⁶ Ω m² at 28° from the normal to the ab plane and 11.8 across that direction, with a harmonic mean of 11.7."]}, "run_times": {"this_property": ["r²SCAN single point with band energies, 19 runs (11 atoms, 240 k-points): from 15 s (bands at 121 k-points) to 35 s (bands at 899 k-points) on 16 vCPUs (AMD EPYC), summing to 8.9 min.", "BoltzTraP2, band interpolation and Boltzmann transport, 4 runs (11 atoms, 5 bands): from 12 s (121 irreducible k-points) to 37 s (2,570 irreducible k-points) on 4 vCPUs (Intel Xeon), summing to 76 s.", "BoltzTraP2, band interpolation and Boltzmann transport (11 atoms, 5 bands, 7,192 irreducible k-points): 2.3 min on 32 vCPUs (Intel Xeon).", "Together these used 3.7 vCPU-hours."]}}